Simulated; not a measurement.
{"formula": "GdPoCl", "space_group": "P4/nmm", "property": "electric field gradients and quadrupole couplings", "method": {"name": "r²SCAN+rVV10", "program": "dft", "known_error": "In our tests on 74 crystals, none a known magnet or with a U, 83 quadrupole couplings lay typically 10% from the measured ones, but small ones can be far off, and in four salts with nearly degenerate d orbitals Fe's Mössbauer splittings were mostly 1.6 to 3 times too large."}, "notes": ["The gradients are for atoms at rest. Vzz is the tensor's principal value of largest size. A coupling is the size of eQVzz/h, for the isotope's tabulated quadrupole moment Q (Stone, IAEA, INDC(NDS)-0833, 2021).", "Spin–orbit coupling is left out, which can move the gradients at and beside Gd and Po. In our tests it moved some heavy elements' by next to nothing, and Bi's in Bi₂Se₃ by over half.", "The gradient at Gd is less sure than the known error says: in our tests on three metals, Gd's was 0.4 to 1.6 times the measured one.", "We haven't compared a gradient at Po with measurement, so the known error doesn't cover it.", "The gradients are those of the magnetic state, whose order, uneven filling of the orbitals or slight distortion can give a site a gradient or an asymmetry that the structure's symmetry forbids. Where it makes a site's atoms differ, the largest is given. An NQR line leaves out the hyperfine field of that order, which would split it.", "The remaining notes are on the crystal's structure and ground state.", "Nearly all the compounds of Po from which the hull is built are copies of like elements' compounds, so a missing competing phase is likelier than usual.", "The ground state's two gaps alone don't show whether spin–orbit coupling has inverted the bands.", "Without spin–orbit coupling, the gap in r²SCAN+rVV10 of a compound of Pb, Bi or Po can be far wider than the real one, as it is in PbTe and Bi₂Te₃.", "With spin–orbit coupling a gap in r²SCAN+rVV10 is usually too narrow, unless the bands are inverted, so it needn't be nearer the real one than the gap without.", "r²SCAN+rVV10 can choose the wrong magnetic order, or give one to a crystal that really has none."], "values": {"sites": {"Gd": {"Vzz_1e21_V_per_m2": -1.69, "asymmetry": 0.02, "isotope": "155Gd", "quadrupole_coupling_size_MHz": 52.0, "highest_NQR_line_MHz": 26.0}, "Po": {"Vzz_1e21_V_per_m2": -15.9, "asymmetry": 0.01}, "Cl": {"Vzz_1e21_V_per_m2": 4.57, "asymmetry": 0.0, "Vzz_axis": "along c", "isotope": "35Cl", "quadrupole_coupling_size_MHz": 9.02, "highest_NQR_line_MHz": 4.51}}}, "structure": {"origin_choice": 2, "cell": {"a": 4.434, "c": 8.208}, "sites": [["Gd", "2c", 0.25, 0.25, 0.2311], ["Po", "2c", 0.25, 0.25, 0.6337], ["Cl", "2a", 0.75, 0.25, 0]], "relaxed_in": "r²SCAN+rVV10", "starting_structure": "a guess, made by putting other elements into another crystal's structure, with its cell estimated from like compounds, by learned potentials and a fit to DFT's volumes"}, "ground_state": {"method": "r²SCAN+rVV10", "program": "dft", "energy_above_hull_meV_per_atom": 0, "magnetic_order": "antiferromagnetic"}, "notes_on_the_results": {"notes": ["By Löwdin's projections, Cl's p orbital along the axis of Vzz holds 1.77 electrons, and the two across it 1.83 each on average. These counts move charge from anions to cations, so they compare only between sites with like neighbours, and to about 0.03 electron. In our tests an imbalance of under 0.2 electron followed the gradient poorly."]}, "run_times": {"this_property": ["r²SCAN+rVV10 single point with electric field gradients (12 atoms, 108 k-points, spin-polarised): 42 s on 16 vCPUs (Intel Xeon).", "r²SCAN+rVV10 single point (12 atoms, 108 k-points, spin-polarised): 79 s on 16 vCPUs (Intel Xeon).", "Together these used 32 vCPU-minutes."]}}